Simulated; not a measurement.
{"reaction": "Zn(tBu)Cl → ZnHCl + Me2C=CH2", "what": "β-Hydride elimination from tBu in (tert-butyl)chlorozinc, in the gas", "ligands": {"tBu": "tert-butyl"}, "about": "Each species is calculated as one uncharged molecule in vacuum, in its lowest form found, whatever its form in a real solid, liquid or vapour. Molecules are chosen to fill series, and some have never been made.", "series": ["β-Hydride elimination from X in ZnClX, in the gas", "β-Hydride elimination from tBu in Zn(tBu)Z, in the gas"], "method": {"program": "The DFT code, in Gaussian basis sets, with all electrons and scalar relativity (X2C).", "structures": "Shapes, conformers and spins were searched with the learned potential OrbMol-v2. The lowest few of each spin were then relaxed in PBE0-D3(BJ), which also gave the harmonic vibrations. That used x2c-TZVPPall on C and H, and the energies' basis on other atoms.", "energies": "Single points on those structures, each with a search for lower electronic states, in x2c-TZVPPall (quadruple zeta from K on) with added diffuse functions, and with no counterpoise correction. Open shells are unrestricted, and so is a singlet where that lowers it. Each species has the spin that is lowest in ωB97M-V, which is the main method. ωB97M(2) is a double hybrid.", "CCSD(T)": "On restricted Hartree–Fock orbitals, in x2c-TZVPPall, plus MP2's change on going to x2c-QZVPPall with added diffuse functions. Hf to Hg instead have cc-pwCVTZ-PP and cc-pwCVQZ-PP, with core potentials. The valence is correlated, with any shells just under it, and the rest is frozen. It isn't extrapolated to a complete basis.", "thermal_terms": "An ideal gas at 1 bar, of rigid rotors with PBE0-D3(BJ)'s unscaled harmonic vibrations. The entropy of modes under about 100 cm⁻¹ is damped by Grimme's formula. Only one conformer counts, so entropies and free energies of floppy molecules are rough. All the methods share these terms, and the spin–orbit shift.", "charges_and_bond_orders": "Intrinsic charges and spin populations come from the DFT code's own form of intrinsic atomic orbitals, and bond orders are Wiberg–Mayer indices in similar orbitals.", "spin_orbit_coupling": "Only degenerate radicals' first-order lowering is counted, from their PBE0 orbitals, or for a free atom from the DFT code's built-in PBE atom."}, "check_against_measurements": "This kind of step is unchecked, as the check had no such case. On 16 measured enthalpies of reductive elimination (of H2, CH4, SiH4 or a halogen, mostly from groups 13 and 14), ωB97M-V is off by a mean of 11 kJ/mol (3.7%), and passes the marks that were set beforehand.", "check_of_the_search": "Of 139 random reactions that were searched again, with 2.5 times the effort and other random starts, 0 of 263 species and 2 of 32 saddles came out over 4 kJ/mol lower. The largest fall in a barrier was 41 kJ/mol (13%). The reaction enthalpies moved by a mean of 0.1 kJ/mol (0.04%). That leaves out 1 whose repeat hadn't ended.", "products_less_reactants": {"enthalpy_at_298_K_kJ_per_mol": {"ωB97M-V": 71.3, "PBE0-D3(BJ)": 84.1, "r²SCAN-D4": 77.3, "ωB97M(2)": 79.8, "CCSD(T)": 87.7}, "agreement": "The 5 values agree on its sign. They span 16 kJ/mol, or 23% of ωB97M-V's.", "its_parts_kJ_per_mol": {"ωB97M-V electronic energy": 86.2, "spin–orbit shift": 0.0, "PBE0-D3(BJ) zero-point energy": -16.5, "heating to 298 K": 1.5}, "PBE0-D3(BJ)_entropy_at_298_K_J_per_mol_K": 161, "ωB97M-V_Gibbs_energy_at_1_bar_kJ_per_mol": {"298 K": 23, "500 K": -11, "700 K": -45}, "D3(BJ)_dispersion's_part_of_PBE0's_value_kJ_per_mol": 10.8}, "barrier": {"path": "One step, in the reactant's spin, in which a hydrogen moves from the ligand's β carbon to the centre, through a four-membered ring. No other mechanism was searched, and one may be faster.", "search": "It's the lowest found in 16 tries with the learned potential OrbMol-v2, refined in PBE0-D3(BJ). It was followed downhill to both sides in PBE0-D3(BJ) too.", "check_against_measurements": "This reaction counts as unchecked, as the check had too few cases like it. A check on 9 measured activation energies (of β-hydride elimination from alkyls of B, Al and Ga, and of the decay of SiH4, Si2H6 and GeH4) missed its marks, as only 5 gave a saddle in PBE0. With ωB97M-V added for such saddles, 9 of the same cases give one, and ωB97M-V is off by a mean of 10 kJ/mol (6.3%), and most on Si2H6, whose saddle lies under its products. Its changes between like molecules are 83% off, and too few are clear for a verdict.", "from_the_separate_reactants_to_the_saddle_without_tunnelling": {"enthalpy_at_298_K_kJ_per_mol": {"ωB97M-V": 220.3, "PBE0-D3(BJ)": 215.2, "r²SCAN-D4": 207.2, "ωB97M(2)": 223.7, "CCSD(T)": 219.5}, "agreement": "The 5 values agree on its sign. They span 17 kJ/mol, or 8% of ωB97M-V's.", "its_parts_kJ_per_mol": {"ωB97M-V electronic energy": 235.9, "spin–orbit shift": 0.0, "PBE0-D3(BJ) zero-point energy": -15.4, "heating to 298 K": -0.2}, "PBE0-D3(BJ)_entropy_at_298_K_J_per_mol_K": 9, "ωB97M-V_Gibbs_energy_at_1_bar_kJ_per_mol": {"298 K": 218, "500 K": 216, "700 K": 214}, "D3(BJ)_dispersion's_part_of_PBE0's_value_kJ_per_mol": -0.4}, "saddle_in_PBE0-D3(BJ)": {"imaginary_wavenumber_cm⁻¹": 940, "breaking": [{"bond": "C–H", "length_Å": 1.639, "order": 0.47}, {"bond": "Zn–C", "length_Å": 2.06, "order": 0.2}], "forming": [{"bond": "Zn–H", "length_Å": 1.674, "order": 0.13}], "moving_hydrogen's_intrinsic_charge_e": -0.36, "centre's_intrinsic_charge_e": 1.45, "atoms_Å": "Zn 0.000 0.000 0.000; C 0.384 0.560 -2.918; C 0.697 1.148 -1.563; C 0.385 2.617 -1.405; C 1.832 0.629 -0.858; H -0.668 0.689 -3.179; H 0.974 1.048 -3.706; H 0.602 -0.510 -2.968; H 0.975 3.224 -2.106; H -0.667 2.829 -1.604; H 0.604 2.984 -0.399; H 2.419 1.292 -0.230; H 1.579 -0.331 0.446; H 2.418 -0.168 -1.304; Cl -1.793 -0.641 0.880"}}, "rates": {"method": "Transition-state theory for this one path, with no tunnelling or recrossing. It's capped where the step or its reverse would outrun the collisions of hard spheres 5 Å across. It's the forward rate alone, in the high-pressure limit, so a small molecule at a reactor's pressure can be far slower, and a surface far faster. The rates aren't checked against measurements, and an error of 10 kJ/mol changes one 8-fold at 300 °C. The methods share their entropies, whose error can be tenfold too, and isn't in the spread.", "200 °C": {"log10_of_the_rate_per_s": {"ωB97M-V": -10.8, "PBE0-D3(BJ)": -10.3, "r²SCAN-D4": -9.4, "ωB97M(2)": -11.2, "CCSD(T)": -10.8}, "spread_across_methods_in_powers_of_ten": 1.8, "in_ωB97M-V": {"set_by": "the saddle", "ΔH_kJ_per_mol": 220, "log10_of_the_prefactor_of_exp(−ΔH/RT)_per_s": 13.4}}, "300 °C": {"log10_of_the_rate_per_s": {"ωB97M-V": -6.5, "PBE0-D3(BJ)": -6.0, "r²SCAN-D4": -5.3, "ωB97M(2)": -6.8, "CCSD(T)": -6.4}, "spread_across_methods_in_powers_of_ten": 1.5, "in_ωB97M-V": {"set_by": "the saddle", "ΔH_kJ_per_mol": 220, "log10_of_the_prefactor_of_exp(−ΔH/RT)_per_s": 13.5}}, "400 °C": {"log10_of_the_rate_per_s": {"ωB97M-V": -3.5, "PBE0-D3(BJ)": -3.1, "r²SCAN-D4": -2.4, "ωB97M(2)": -3.7, "CCSD(T)": -3.4}, "spread_across_methods_in_powers_of_ten": 1.3, "in_ωB97M-V": {"set_by": "the saddle", "ΔH_kJ_per_mol": 220, "log10_of_the_prefactor_of_exp(−ΔH/RT)_per_s": 13.6}}}, "species": [{"species": "Zn(tBu)Cl", "name": "(tert-butyl)chlorozinc", "formula": "C4H9ClZn", "spin": "singlet", "starts_relaxed": {"by the learned potential": 24, "by DFT, until clearly higher": 1}, "in_PBE0-D3(BJ)": {"bonds_to_the_centre": [{"ligand": "tBu", "count": 1, "distances_Å": {"Zn–C": 1.951}, "bond_order": 0.61, "relaxed_force_constant_N_per_m": 205, "ligand's_intrinsic_charge_e": -0.45}, {"ligand": "Cl", "count": 1, "distances_Å": {"Zn–Cl": 2.098}, "bond_order": 0.41, "relaxed_force_constant_N_per_m": 233, "ligand's_intrinsic_charge_e": -0.73}], "angles_degrees": {"C–Zn–Cl": [180]}, "centre's_charge_e": {"intrinsic": 1.18, "Bader": 0.9}, "dipole_moment_D": 2.78, "highest_filled_level_eV": -7.36, "orbital_gap_eV": 6.64, "zero_point_energy_kJ_per_mol": 320.0, "entropy_at_298_K_J_per_mol_K": 373, "strongest_harmonic_infrared_bands_[cm⁻¹,km/mol]": [[416, 58], [1498, 29], [2999, 151], [3079, 66], [3112, 67]], "atoms_Å": "Zn 0.000 0.000 0.000; C 1.041 0.169 -2.648; C 1.293 0.743 -1.257; C 1.148 2.261 -1.299; C 2.704 0.380 -0.805; H 0.046 0.416 -3.025; H 1.771 0.586 -3.357; H 1.150 -0.918 -2.674; H 1.877 2.681 -2.006; H 0.156 2.574 -1.633; H 1.337 2.724 -0.327; H 2.942 0.784 0.182; H 2.865 -0.701 -0.773; H 3.436 0.796 -1.511; Cl -1.386 -0.798 1.358"}}, {"species": "ZnHCl", "name": "chlorohydridozinc", "formula": "HClZn", "spin": "singlet", "starts_relaxed": {"by the learned potential": 8, "by DFT, until clearly higher": 3}, "in_PBE0-D3(BJ)": {"bonds_to_the_centre": [{"ligand": "H", "count": 1, "distances_Å": {"Zn–H": 1.502}, "bond_order": 0.66, "relaxed_force_constant_N_per_m": 242, "ligand's_intrinsic_charge_e": -0.43}, {"ligand": "Cl", "count": 1, "distances_Å": {"Zn–Cl": 2.084}, "bond_order": 0.4, "relaxed_force_constant_N_per_m": 253, "ligand's_intrinsic_charge_e": -0.72}], "angles_degrees": {"Cl–Zn–H": [180]}, "centre's_charge_e": {"intrinsic": 1.16, "Bader": 0.89}, "dipole_moment_D": 1.76, "highest_filled_level_eV": -8.93, "orbital_gap_eV": 8.27, "zero_point_energy_kJ_per_mol": 20.2, "entropy_at_298_K_J_per_mol_K": 244, "strongest_harmonic_infrared_bands_[cm⁻¹,km/mol]": [[431, 35], [457, 128], [2034, 70]], "atoms_Å": "Zn 0.000 0.000 0.000; H 1.409 -0.118 0.508; Cl -1.954 0.163 -0.706"}}, {"species": "Me2C=CH2", "name": "isobutene", "formula": "C4H8", "smiles": "C=C(C)C", "spin": "singlet"}], "run_times": ["search over shapes, conformers and spins, with the learned potential OrbMol-v2, 3 runs (3 to 15 atoms): 12 to 37 s each on 4 vCPUs (AMD EPYC, Intel Xeon).", "PBE0-D3(BJ) relaxations and vibrations, in the DFT code (15 atoms): 129 s on 8 vCPUs (Intel Xeon).", "single points in four functionals, with PBE0's charges and bond orders, in the DFT code, 2 runs (15 atoms): 99 to 121 s each on 8 vCPUs (AMD EPYC).", "PBE0-D3(BJ) relaxations and vibrations, in the DFT code, 2 runs (3 to 12 atoms): 16 to 54 s each on 4 vCPUs (AMD EPYC).", "single points in four functionals, with PBE0's charges and bond orders, in the DFT code, 2 runs (3 to 12 atoms): 26 to 53 s each on 4 vCPUs (AMD EPYC).", "CCSD(T) in a triple-zeta basis, and MP2 in a quadruple-zeta one, in the DFT code, 2 runs (15 atoms): 211 to 225 s each on 16 vCPUs (AMD EPYC).", "CCSD(T) in a triple-zeta basis, and MP2 in a quadruple-zeta one, in the DFT code (3 atoms): 8 s on 4 vCPUs (AMD EPYC).", "CCSD(T) in a triple-zeta basis, and MP2 in a quadruple-zeta one, in the DFT code (12 atoms): 16 s on 8 vCPUs (AMD EPYC).", "search for the saddle point, with the learned potential OrbMol-v2 (15 atoms): 276 s on 4 vCPUs (AMD EPYC).", "PBE0-D3(BJ) saddle search and vibrations, in the DFT code (15 atoms): 476 s on 8 vCPUs (AMD EPYC)."]}